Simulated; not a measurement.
{"formula": "Tl2S", "space_group": "P-3m1", "property": "relaxed structure and ground state", "method": {"name": "RPBE", "program": "dft", "in_general": "The crystal is relaxed with density functional theory in a plane-wave PAW code, using RPBE, a GGA functional, with spin. DFT starts from a learned potential's guess (PET-MAD or PET-OMat) where that lies near the starting structure, and from the starting structure too where the guess goes far. A few collinear magnetic orders are tried wherever a moment survives, and the relaxation keeps the starting symmetry unless such an order lowers it. All this is at 0 K, for perfectly ordered crystals, without zero-point energy, spin–orbit coupling, a Hubbard U or long-range dispersion forces.", "caveats": ["Spin–orbit coupling, which is left out, may narrow this gap. In our tests on 202 insulators with thallium, pooled over methods from PBE and r²SCAN to hybrids and G₀W₀, it took 0.15 eV off the gap in the median, and up to 1.0."]}, "caution": "Some of these results are doubtful; see the notes after them.", "values": {"volume_Å3_per_atom": 47.95, "density_g_per_cm3": 5.09, "formation_energy_eV_per_atom": -0.396, "band_gap_eV": 1.19, "least_direct_gap_eV": 1.19, "magnetic_order": "none"}, "structure": {"cell": {"a": 4.358, "c": 8.744}, "sites": [["Tl", "2d", "1/3", "2/3", 0.1911], ["S", "1a", 0, 0, 0]], "relaxed_in": "RPBE", "starting_structure": "a measured one from the Crystallography Open Database", "before_relaxation": {"space_group": "R3", "cell": {"a": 12.15, "c": 18.19}, "sites": [["Tl", "9b", 0.0773, 0.8743, 0], ["Tl", "9b", 0.0935, 0.562, 0.9812], ["Tl", "9b", 0.0948, 0.5679, 0.3122], ["Tl", "9b", 0.1986, 0.426, 0.8494], ["Tl", "9b", 0.2045, 0.0791, 0.8298], ["Tl", "9b", 0.2066, 0.0821, 0.496], ["S", "3a", 0, 0, 0.1146], ["S", "3a", 0, 0, 0.3859], ["S", "3a", 0, 0, 0.7187], ["S", "9b", 0.0025, 0.663, 0.105], ["S", "9b", 0.0099, 0.3425, 0.7248]]}}, "measured": ["The calculation began from the structure of COD 9012277 (Giester et al., Journal of Solid State Chemistry, 2002, doi:10.1006/jssc.2002.9711)."], "notes_on_the_results": {"notes": ["Relaxed Tl₂S: space group P-3m1, 3 atoms in the primitive cell, 47.95 Å³ per atom, 5.09 g/cm³", "The crystal began in space group R3 with 27 atoms in the primitive cell, and ended within 0.03 Å of this higher symmetry.", "Neighbours: Tl has 3 S at 3.02 Å [TlS₃ trigonal pyramid]. S has 6 Tl at 3.02 Å [STl₆ octahedron].", "The strongest bonds, judged by their lengths, form layers, and the shortest contact between those is Tl–Tl at 5.96 Å.", "DFT ends in this structure both from the starting structure and from a learned potential's guess.", "Formation energy: −0.396 eV per atom, from hcp Tl (space group P6_3/mmc) and orthorhombic S₈ (space group Fddd).", "Magnetism: no moments survive from a start with parallel spins.", "Band gap (RPBE): 1.19 eV, direct, at Γ. Spin–orbit coupling, which is left out, may narrow this gap. In our tests on 202 insulators with thallium, pooled over methods from PBE and r²SCAN to hybrids and G₀W₀, it took 0.15 eV off the gap in the median, and up to 1.0."], "on_the_method": {"caveats": ["Its layers, chains or molecules are all but unbound in this functional, so its volume probably depends on where the relaxation stopped."]}}, "run_times": {"this_calculation": ["The learned potential PET-MAD, first guess at the structure, which DFT may not use (27 atoms): 13 s on 4 vCPUs (AMD EPYC).", "RPBE single point, 2 runs (27 atoms, 3×3×3 k-mesh, spin-polarised): 9 to 25 s each on 16 vCPUs.", "RPBE single point (3 atoms, 81 k-points, spin-polarised): 4 s on 4 vCPUs (AMD EPYC).", "RPBE relaxation, 5 runs (27 atoms): from 8 s (50 k-points, 2 steps) to 66 s (3×3×3 k-mesh, 18 steps) on 16 vCPUs, summing to 2.7 min.", "RPBE relaxation, 2 runs (3 atoms): 4 s (81 k-points, 3 steps) and 8 s (375 k-points, 5 steps) on 4 vCPUs (AMD EPYC).", "RPBE single point with band energies, 2 runs (3 atoms, 81 k-points): 4 s (bands at 68 k-points) and 4 s (bands at 16 k-points) on 4 vCPUs (AMD EPYC).", "Together these used 54 vCPU-minutes."]}}